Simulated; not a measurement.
{"formula": "InS2BrO8", "space_group": "C2/m", "property": "refractive index and optical absorption", "method": {"name": "r²SCAN by independent particles, moved to HSE06's gap, without excitons, local fields, phonons or spin–orbit coupling", "program": "our DFT code", "known_error": "In our tests on 54 crystals with direct gaps over 1.2 eV, it missed the refractive index measured below the gap by 3% on average, while Abbe numbers were about a quarter too high, and absorption near the edge was often only half the measured."}, "notes": ["Local fields, which are strong in a molecule or a molecular ion, would lower the index most along its bonds, and can halve the birefringence.", "The onsets share the error of HSE06's gap. In our tests on 31 oxides and halides of Zn, Cd, Ga, In, Ge, Sn or Sb, HSE06's gap was nearly always narrower than the measured one, by 0.55 eV on average.", "Coordinates of k are in the reciprocal axes of the conventional cell.", "The remaining notes are on the crystal's structure and ground state.", "The gap in r²SCAN is typically 20 to 30% too narrow, by our tests."], "caution": "Some of these results are doubtful; see the notes after them.", "values": {"refractive_index_at_long_wavelengths": 1.64, "electronic_permittivity": 2.69, "refractive_index_at_589_nm": 1.66, "refractive_index_at_589_nm_by_polarisation": {"along b": 1.56, "at 20° from c": 1.57, "at 35° from a": 1.84}, "birefringence_at_long_wavelengths": 0.246, "birefringence_at_589_nm": 0.274, "abbe_number": 39, "onset_of_direct_absorption_at_1_per_μm_eV": 5.43, "onset_above_band_gap_eV": 1.47, "onset_of_direct_absorption_at_10_per_μm_eV": 5.56, "direct_absorption_at_589_nm_per_μm": 0, "efficiency_of_an_ideal_solar_cell_0.5_μm_thick_by_direct_absorption_percent": 0.0}, "structure": {"cell": {"a": 9.148, "b": 5.358, "c": 8.314, "beta": 104.87}, "sites": [["In", "2a", 0, 0, 0], ["S", "4i", 0.2996, 0, 0.7918], ["Br", "2c", 0, 0, 0.5], ["O", "4i", 0.1881, 0, 0.8905], ["O", "4i", 0.2289, 0, 0.6092], ["O", "8j", 0.1042, 0.2761, 0.1727]], "relaxed_in": "r²SCAN", "starting_structure": "a calculated one from the Alexandria database"}, "ground_state": {"method": "r²SCAN", "program": "our DFT code", "energy_above_hull_meV_per_atom": 48, "magnetic_order": "none"}, "repeats": [{"of": "an absorption spectrum", "report": ["Optical spectrum by independent particles, in VASP with r²SCAN, on the structure that r²SCAN relaxed in our DFT code, without excitons, local fields, phonons or spin–orbit coupling. It takes from our DFT code what the highest bands add to ε₁. VASP's own direct gap at our DFT code's k-point is 2.78 eV, against 2.80 in our DFT code. VASP's spectrum is moved to the first run's gaps in HSE06, which weren't repeated here. VASP's usual k-meshes left some of the spectrum's values unsettled, so they are all from a denser run.", "It gives: Kane energy of the transition across the least direct gap, 0.00 eV; photon energy at which absorption reaches 1 per μm, 5.42 eV; height of the onset of absorption above the band gap, 1.46 eV; absorption coefficient at 589 nm, 0.00 per μm; refractive index at 589 nm, 1.67; birefringence at 589 nm, 0.273; electronic permittivity by independent particles, 2.71; Abbe number, 39.5; long-wave birefringence by independent particles, 0.244; limiting solar efficiency of a film 500 nm thick, 0.0%."]}], "notes_on_the_results": {"notes": ["Every transition is moved up by 1.17 eV, which makes the least direct gap 3.97 eV, as in HSE06. That is also its band gap, to within 0.02 eV.", "The transition across r²SCAN's least direct gap, at the zone-boundary point k = (0, 0, 0.5), is forbidden or nearly so: its Kane energy 2|p|²/m is under 0.01 eV. The first transition at that point whose mean Kane energy is 1 eV or more lies 1.60 eV higher.", "Direct absorption that is under 1 per μm, but can still matter in a thick piece, begins at the least direct gap of 3.97 eV.", "Some polarisation reaches 1 per μm at 4.65 eV, but from 5.12 to 5.36 eV none does, and only at 5.88 eV do they all. The first polarisation lies nearly perpendicular to the bc plane and the last at 22° from c, 71° apart. In between, the strongest absorption falls back to 0.16 per μm, at 5.20 eV.", "Up to 11 eV, the mean ε₂, smoothed by 0.1 eV, has peaks of 3.1 at 5.9 eV and 2.4 at 7.6 eV.", "A weaker band lies below the main absorption, and the onset at 1 per μm may be either's."]}, "run_times": {"this_property": ["Our DFT code, HSE06 single point with band energies (12 atoms, 63 k-points, bands at 9 k-points): 13 s on 16 vCPUs (AMD EPYC).", "Our DFT code, r²SCAN single point with independent-particle optics (12 atoms, 96 k-points, 48-point k-mesh for the optics, 81 bands, k·p interpolation between the k-points): 76 s on 4 vCPUs (Intel Xeon).", "Our DFT code, r²SCAN single point with independent-particle optics (12 atoms, 96 k-points, 1 k-point for the optics, 21 empty bands): 16 s on 4 vCPUs (Intel Xeon).", "Together these used 9.6 vCPU-minutes."]}}